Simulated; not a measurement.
{"formula": "MgB2C2", "space_group": "Cmce", "property": "quasiparticle band gap", "method": {"name": "G₀W₀ from r²SCAN, without phonons or spin–orbit coupling", "program": "dft", "known_error": "In our tests on 44 semiconductors without heavy atoms, none an oxide, G₀W₀ from r²SCAN missed the measured band gap by 0.15 eV on average, and was more often too wide."}, "notes": ["The quasiparticles' weights and the gaps between the same states are interpolated between the mesh's points, where other states can leak into them, and so are only rough.", "The DFT code gives the quasiparticle levels, and our own scripts extrapolate them in plane waves and k-points and interpolate them onto a denser mesh of k-points.", "Coordinates of k are in the reciprocal axes of the conventional cell."], "caution": "Some of these results are doubtful; see the notes after them.", "values": {"band_gap_eV": 2.02, "gap_type": "indirect, but nearly direct", "valence_top_at": "near k = (0.78, 0.22, 0.08)", "conduction_bottom_at": "zone-boundary point k = (1, 0, 0)", "least_direct_gap_eV": 2.07, "least_direct_gap_at": "near k = (0.89, 0.19, 0.03)", "numerical_error_eV": 0.1, "quasiparticle_weight_at_valence_top": 0.77, "quasiparticle_weight_at_conduction_bottom": 0.79, "gap_between_the_same_states_in_r²SCAN_eV": 1.52, "gap_between_the_same_states_with_bare_exchange_eV": 6.5}, "structure": {"cell": {"a": 10.881, "b": 9.429, "c": 7.413}, "sites": [["Mg", "8d", 0.1523, 0, 0], ["Mg", "8f", 0, 0.221, 0.4893], ["B", "8e", 0.25, 0.0941, 0.25], ["B", "8f", 0, 0.0883, 0.2242], ["B", "16g", 0.1278, 0.1592, 0.7448], ["C", "8e", 0.25, 0.4267, 0.25], ["C", "8f", 0, 0.0795, 0.7696], ["C", "16g", 0.1245, 0.1746, 0.2238]], "relaxed_in": "r²SCAN", "starting_structure": "a calculated one from the Materials Project"}, "ground_state": {"method": "r²SCAN", "program": "dft", "energy_above_hull_meV_per_atom": 0, "band_gap_eV": 1.3, "magnetic_order": "none"}, "notes_on_the_results": {"notes": ["At their nearest, the two edges' k-points lie 0.21 Å⁻¹ apart.", "Other k-points, in another valley or along a flat band, lie so near an edge in energy that whether the gap is direct is too close to tell. Taken at face value, the valence band is 0.04 eV lower at a point near k = (0.67, 0, 0.5) than at a point near k = (0.78, 0.22, 0.08).", "In r²SCAN the valence-band top lies elsewhere, at Γ. G₀W₀ puts the band there 0.19 eV below its own top.", "On 32 k-points, with the screening and the empty bands cut off at 100 eV, G₀W₀'s gap is an unconverged 1.83 eV. Extrapolating the mesh, from 16 and 32 points, changes that by 0.00 eV. Extrapolating the basis, by runs with harder PAW files and cutoffs of up to 260 eV on a coarser mesh, and by a remainder that is fitted to higher cutoffs in small cells, changes it by +0.19 eV. An edge lies between the mesh's points, where the correction is interpolated. The numerical error is about ±0.10 eV, mostly from interpolating between the mesh's k-points."]}, "run_times": {"this_property": ["G₀W₀@r²SCAN quasiparticle energies with their ground state, 3 runs (40 atoms): from 35 s (16 k-points, 960 bands, 100 eV screening cutoff) to 88 s (2 k-points, 3,716 bands, 260 eV screening cutoff) on 16 vCPUs (AMD EPYC), summing to 3.0 min.", "G₀W₀@r²SCAN quasiparticle energies with their ground state, 3 runs (40 atoms, 2 k-points): from 19 s (960 bands, 100 eV screening cutoff) to 65 s (1,926 bands, 165 eV screening cutoff) on 4 vCPUs (AMD EPYC), summing to 2.0 min.", "r²SCAN single point with band energies (40 atoms, 32 k-points, bands at 8 k-points): 6 s on 16 vCPUs (AMD EPYC).", "Together these used 58 vCPU-minutes."]}}